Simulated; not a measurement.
{"formula": "YMn4Ga8", "space_group": "I4/mmm", "property": "Bader charges", "method": {"name": "r²SCAN, with Bader's analysis of the density", "program": "our DFT code", "known_error": "In our tests on over 100 crystals, our DFT code's and VASP's mean charges of an element differed by 0.01 e in the median, and by about 0.3 e at most, in perchlorates, where our DFT code's match a calculation with all the electrons."}, "notes": ["Sites are numbered by element in the order of the structure's list, and are given only where an element's atoms differ by 0.05 e or more.", "A range is over the atoms of one site, which the magnetic order or its distortion makes unlike.", "A Bader charge is not an oxidation state: in a salt it's usually smaller, and in an alloy it also counts how the atoms share the space.", "Our own script averages the atoms' charges, and gives any maximum of the density on a bond between two like atoms of a non-metal or metalloid to those atoms.", "Electrons between the atoms, as in an electride, count as an atom's unless the density has a maximum there.", "The remaining notes are on the crystal's structure and ground state.", "A non-collinear magnetic order, of which none was calculated, may be lower.", "r²SCAN can give a metal moments that are too large, or that the real one lacks, and can choose the wrong order."], "caution": "The crystal's structure or ground state is in some doubt; see the notes after the results.", "structure": {"cell": {"a": 8.827, "c": 5.311}, "sites": [["Y", "2a", 0, 0, 0], ["Mn", "8f", 0.25, 0.25, 0.25], ["Ga", "8i", 0.3397, 0, 0], ["Ga", "8j", 0.2704, 0.5, 0]], "relaxed_in": "r²SCAN", "starting_structure": "a calculated one from the Alexandria database"}, "values": {"mean_charges_e": {"Y": 1.63, "Mn": 0.2, "Ga": -0.3}, "charges_of_unlike_sites_e": {"Ga1": {"from": -0.3, "to": -0.23}, "Ga2": -0.33}, "mean_basin_volumes_Å3": {"Y": 16.0, "Mn": 13.2, "Ga": 17.3}}, "ground_state": {"method": "r²SCAN", "program": "our DFT code", "energy_above_hull_meV_per_atom": 48, "magnetic_order": "antiferromagnetic"}, "notes_on_the_results": {"notes": ["The remaining notes are on the crystal's structure and ground state.", "In its magnetic order, a distortion shifts atoms by up to 0.05 Å, which is averaged out in the structure that is given."]}, "run_times": {"this_property": ["Our DFT code, r²SCAN single point with Bader charges (26 atoms, 324 k-points, spin-polarised): 7.8 min on 16 vCPUs (AMD EPYC)."]}}